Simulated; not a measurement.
{"material": "AlN with Gd on 16.7% of the cation sites, as a (0001) film at +3% biaxial strain", "series": ["AlN with 8 X on cation sites, in a cell of 48 formula units, as a film at +3% strain: the element X changes", "AlN with n Gd on cation sites, in a cell of 48 formula units, as a film at +3% strain: the number n changes", "AlN with 8 Gd on cation sites, in a cell of 48 formula units, as a film: the strain changes"], "method": "Plane-wave PAW DFT in our DFT code, with static nuclei, in a neutral periodic cell of 48 formula units, Al40Gd8N48. Structures were searched with the learned potential PET-MAD, which also proposed the steps, and relaxed on r²SCAN+rVV10's forces at the k-point (¼, ¼, ¼). Values in r²SCAN, PBEsol and LDA are each relaxed again in that functional, on its own lattice, and HSE06's are single points on the r²SCAN+rVV10 structures. Energies, gaps and charges are taken on four k-points that include Γ, after a search for lower electronic states, which also tries spin in the main method, and in the others if the gap is narrow. A gap is between the last filled and the first empty level there, a defect's included. The smooth cutoff is centred at 570 eV, or 510 eV in HSE06. The film is a bulk cell with no surfaces, whose plane is held at this strain from the same composition's stress-free wurtzite phase (positive is tensile). Its height is free. The cations are in one fixed quasi-random arrangement. The 4f shell of Gd is held in the core. Coordinations are Hoppe's effective ones, with their weighted bond lengths. The layered structure is the wurtzite's own cell, relaxed with each column's mean buckling held at zero, so it needn't be a minimum. Two cells' levels are lined up by the mean electrostatic potential at their N atoms. There is no vibrational, surface or interface energy.", "known_errors": ["The checks against measurements give mean differences, for r²SCAN+rVV10 unless another method is named. Our marks were set beforehand. A value's is in brackets, and changes between compositions or stresses have to be within 50% of their size, with 80% going the right way.", "The lattice constant a, against AlScN and GaScN films: 0.8% off on 13 values (mark 1%); the changes are 31% off; 9 of 9 go the right way. This met our marks.", "The ratio c/a, against AlScN, AlBN, GaScN and ZnMgO films: 0.9% off on 20 values (mark 1.5%); the changes are 33% off; 12 of 12 go the right way. This met our marks.", "The HSE06 gap, against AlScN, AlBN, AlYN and ZnMgO films: 12% off on 13 values (mark 10%); the changes are 39% off; 7 of 8 go the right way. This missed our marks.", "The dopant's share past which rock salt is lower than wurtzite, against where it first appears in films: 33% off on 4 values (mark 25%). This missed our marks. It's 49% against 35 to 40% in AlScN, 37% against 58% in ZnMgO, and 19% against 30% in AlCrN.", "Other dopants weren't checked, nor the effects of vacancies or strain.", "VASP's r²SCAN+rVV10 differs by 1% on 7 energies (of 339 meV per formula unit on average).", "In undoped crystals, on 33 energies (of 350 meV per formula unit on average), the differences from the RPA are 3% for r²SCAN+rVV10, 5% for r²SCAN, 9% for PBEsol, 6% for LDA and 4% for HSE06.", "A doped cell's stress-free phases are searched twice, the second time harder. So a lower form may remain.", "Another quasi-random arrangement of the dopants changed 36 energies between phases by 5% on average, and 27 meV per formula unit at most."], "energy_over_the_wurtzite_phase_meV_per_formula_unit": {"layered hexagonal (held flat)": {"r²SCAN+rVV10": 256.8, "r²SCAN": 262.4, "PBEsol": 214.9, "LDA": 218.9, "HSE06": 255.8, "methods_agree_on_the_sign": "yes"}}, "lowest_of_these": {"r²SCAN+rVV10": "wurtzite", "r²SCAN": "wurtzite", "PBEsol": "wurtzite", "LDA": "wurtzite", "HSE06": "wurtzite"}, "changes": {"from": "AlN with Gd on 16.7% of the cation sites, as a (0001) film at 0% biaxial strain", "the layered hexagonal (held flat) phase's energy over the wurtzite phase's, in meV per formula unit": {"r²SCAN+rVV10": -173.1, "r²SCAN": -167.7, "PBEsol": -172.3, "LDA": -180.3, "HSE06": -169.2, "methods_agree_on_the_sign": "yes"}, "the wurtzite phase's gap, in eV": {"r²SCAN+rVV10": -0.24, "r²SCAN": -0.25, "PBEsol": -0.24, "LDA": -0.21, "HSE06": -0.26, "methods_agree_on_the_sign": "yes"}, "the wurtzite phase's last filled and first empty levels, in eV": {"HSE06": [0.07, -0.2]}}, "phases": {"wurtzite": {"search": "PET-MAD relaxed 17 starts, of which 17 kept this phase, and r²SCAN+rVV10 refined 1.", "r²SCAN+rVV10": {"a_A": 3.324, "c_A": 4.987, "c_over_a": 1.5, "mean_u": 0.3959, "least_and_most_buckling_of_a_column_A": [0.11, 0.64], "volume_per_cation_site_A3": 23.86, "by_element": {"Al": {"coordination": 3.9, "bond_A": 1.934, "bader_charge_e": 2.48}, "Gd": {"coordination": 4.2, "bond_A": 2.275, "bader_charge_e": 1.89}, "N": {"coordination": 3.6, "bond_A": 1.951, "bader_charge_e": -2.38}}, "mean_stress_in_the_plane_GPa": 9.8}, "r²SCAN": {"a_A": 3.329, "c_A": 4.997}, "PBEsol": {"a_A": 3.331, "c_A": 4.972}, "LDA": {"a_A": 3.304, "c_A": 4.93}, "gap_eV": {"r²SCAN+rVV10": 3.47, "r²SCAN": 3.49, "PBEsol": 2.86, "LDA": 3.02, "HSE06": 4.19}}, "layered hexagonal (held flat)": {"r²SCAN+rVV10": {"a_A": 3.324, "c_A": 4.554, "c_over_a": 1.37, "mean_u": 0.5, "least_and_most_buckling_of_a_column_A": [0.0, 0.0], "volume_per_cation_site_A3": 21.79, "by_element": {"Al": {"coordination": 3.8, "bond_A": 1.902, "bader_charge_e": 2.5}, "Gd": {"coordination": 4.6, "bond_A": 2.229, "bader_charge_e": 1.86}, "N": {"coordination": 3.5, "bond_A": 1.918, "bader_charge_e": -2.4}}, "mean_stress_in_the_plane_GPa": -9.2}, "r²SCAN": {"a_A": 3.329, "c_A": 4.573}, "PBEsol": {"a_A": 3.331, "c_A": 4.528}, "LDA": {"a_A": 3.304, "c_A": 4.482}, "gap_eV": {"r²SCAN+rVV10": 2.2, "r²SCAN": 2.25, "PBEsol": 1.78, "LDA": 1.71, "HSE06": 2.91}, "last_filled_and_first_empty_levels'_shifts_from_the_wurtzite_phase_eV": {"HSE06": [1.09, -0.19]}}}, "r²SCAN+rVV10_structure_of_the_wurtzite_phase": {"cell_A": [[9.973, 0.0, 0.0], [0.0, 11.516, 0.0], [0.0, 0.0, 9.973]], "fractional_positions": {"Al": "0.0032 0.0006 0.0006; 0.1611 0.2465 0.9985; 0.9962 0.1605 0.2488; 0.1596 0.4070 0.2450; 0.9918 0.0006 0.5021; 0.1537 0.2511 0.4990; 0.9970 0.1658 0.7499; 0.1592 0.4081 0.7554; 0.0112 0.5060 0.9957; 0.1562 0.7568 0.0032; 0.0053 0.6759 0.2513; 0.1526 0.9238 0.2476; 0.9933 0.4985 0.5093; 0.1502 0.7602 0.5049; 0.9947 0.6695 0.7510; 0.1555 0.9229 0.7565; 0.3267 0.9991 0.0036; 0.4996 0.2510 0.0073; 0.3277 0.1757 0.2445; 0.5072 0.3987 0.2505; 0.5058 0.2421 0.4938; 0.3284 0.1575 0.7551; 0.3299 0.4874 0.0140; 0.4958 0.7554 0.9974; 0.5079 0.9262 0.2558; 0.5140 0.7567 0.5136; 0.4981 0.9196 0.7512; 0.8333 0.2499 0.9928; 0.6719 0.1584 0.2573; 0.6768 0.9969 0.5047; 0.8338 0.2498 0.5081; 0.6676 0.1643 0.7429; 0.8416 0.4202 0.7557; 0.6631 0.4981 0.9977; 0.8491 0.7523 0.9983; 0.8415 0.9201 0.2569; 0.6799 0.5010 0.5136; 0.8355 0.7494 0.5087; 0.6792 0.6740 0.7564; 0.8442 0.9141 0.7474", "Gd": "0.3297 0.0043 0.4855; 0.5058 0.4011 0.7425; 0.3268 0.6732 0.2371; 0.3268 0.4903 0.4758; 0.3259 0.6724 0.7437; 0.6705 0.0017 0.9879; 0.8449 0.4119 0.2410; 0.6703 0.6734 0.2404", "N": "0.9969 0.0045 0.1921; 0.1553 0.2456 0.1890; 0.9937 0.1632 0.4442; 0.1270 0.4036 0.4332; 0.9978 0.0060 0.6934; 0.1616 0.2445 0.6952; 0.9976 0.1646 0.9410; 0.1657 0.4104 0.9479; 0.0314 0.5204 0.1832; 0.1453 0.7707 0.1894; 0.9969 0.6634 0.4465; 0.1364 0.9125 0.4360; 0.0034 0.5012 0.7025; 0.1350 0.7682 0.6936; 0.0044 0.6663 0.9404; 0.1643 0.9202 0.9494; 0.3297 0.0062 0.2071; 0.5054 0.2371 0.1978; 0.3272 0.1998 0.4325; 0.5330 0.4033 0.4518; 0.3243 0.9948 0.7114; 0.4948 0.2119 0.6802; 0.3317 0.1668 0.9500; 0.4938 0.4145 0.9654; 0.3345 0.4670 0.2117; 0.4989 0.7811 0.1813; 0.3322 0.6952 0.4774; 0.5262 0.9106 0.4461; 0.3117 0.4837 0.6970; 0.5265 0.7623 0.7022; 0.3278 0.6601 0.9814; 0.4752 0.9105 0.9383; 0.6735 0.9989 0.2142; 0.8315 0.2237 0.1834; 0.6737 0.1617 0.4499; 0.8341 0.4154 0.4687; 0.6743 0.9984 0.7061; 0.8333 0.2518 0.6993; 0.6627 0.1941 0.9304; 0.8407 0.4194 0.9546; 0.6488 0.4868 0.1842; 0.8586 0.7653 0.1882; 0.6709 0.6643 0.4676; 0.8353 0.9134 0.4514; 0.6909 0.5131 0.7062; 0.8377 0.7522 0.6987; 0.6707 0.6706 0.9553; 0.8610 0.9067 0.9354"}}, "run_times": ["one phase's search with PET-MAD, and its r²SCAN+rVV10 relaxations in our DFT code (96 atoms): 171 s on 4 vCPUs (AMD EPYC).", "one phase's search with PET-MAD, and its r²SCAN+rVV10 relaxations in our DFT code (96 atoms): 135 s on 8 vCPUs (AMD EPYC).", "one phase's r²SCAN+rVV10 relaxations in our DFT code as a clamped film, with starts and steps from PET-MAD (96 atoms): 152 s on 8 vCPUs (AMD EPYC).", "one route's r²SCAN+rVV10 relaxations and elastic bands in our DFT code, with starts and steps from PET-MAD (96 atoms): 1,491 s on 8 vCPUs (Intel Xeon).", "r²SCAN+rVV10 single points in our DFT code, with a search for lower electronic states and Bader charges (96 atoms): 805 s on 8 vCPUs (Intel Xeon).", "the phases, bands and saddle relaxed again in r²SCAN, in our DFT code, with steps from PET-MAD (96 atoms): 1,060 s on 8 vCPUs (Intel Xeon).", "r²SCAN single points in our DFT code, with a search for lower electronic states (96 atoms): 189 s on 8 vCPUs (AMD EPYC).", "the phases, bands and saddle relaxed again in PBEsol, in our DFT code, with steps from PET-MAD (96 atoms): 392 s on 8 vCPUs (Intel Xeon).", "PBEsol single points in our DFT code, with a search for lower electronic states (96 atoms): 189 s on 8 vCPUs (Intel Xeon).", "the phases, bands and saddle relaxed again in LDA, in our DFT code, with steps from PET-MAD (96 atoms): 1,624 s on 8 vCPUs (Intel Xeon).", "LDA single points in our DFT code, with a search for lower electronic states (96 atoms): 100 s on 8 vCPUs (AMD EPYC).", "HSE06 single points in our DFT code, with a search for lower electronic states (96 atoms): 1,058 s on 16 vCPUs (Intel Xeon)."]}